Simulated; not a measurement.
{"formula": "K4Ag3F10", "space_group": "I4/mmm", "property": "relaxed structure and formation energy", "method": {"name": "r²SCAN", "program": "dft", "known_error": "On oxides and halides in our tests, it missed measured formation enthalpies by 0.07 eV per atom and volumes by 1% on average. Its competing phases and elements may have used any of our builds. Put on one zero, their energies agreed within 0.13 meV per atom in nine of ten, but about one magnetic run in fifty ended in another state."}, "notes": ["A learned potential took the relaxation's first steps, and DFT finished it. No distortion of lower symmetry was looked for, except any that an order of spins or orbitals brings, so the crystal may be unstable against one.", "The hull is built from a list of measured and predicted phases of these elements, in the same method. Most of those were relaxed by a learned potential and then loosely by DFT, which in a few left the potential's cell as it was.", "In our tests the cohesive energies of 22 transition metals missed by 0.4 eV per atom on average, and a compound carries its elements' errors in proportion.", "The states at the Fermi level are averaged over about 0.1 eV.", "A label such as K1 counts that element's sites, in the structure's order.", "The formation energy is relative to bcc K, fcc Ag and F₂ molecules.", "Our list of phases has no other structure of this formula, so none was compared.", "Without a U, r²SCAN can turn an insulating oxide or halide with moments into a metal.", "r²SCAN can give a metal moments that are too large, or that the real one lacks, and can choose the wrong order."], "caution": "Some of these results are doubtful; see the notes after them.", "values": {"formation_energy_eV_per_atom": -2.14, "energy_above_hull_meV_per_atom": 13, "cohesive_energy_eV_per_atom": 3.36, "band_gap_eV": 0.0, "states_at_fermi_level_per_eV_per_atom": 0.24, "unenhanced_sommerfeld_coefficient_mJ_per_K2_per_mol_of_atoms": 0.56, "density_g_per_cm3": 3.93, "volume_Å3_per_atom": 16.66, "magnetic_order": "ferrimagnetic", "kind_of_order_is_decided_in_this_method": false, "net_moment_μB_per_formula_unit": 0.67, "dimensions_of_bonding": 3, "is_polar": false, "nearest_neighbours_Å": {"Ag–F": 2.15, "K–F": 2.55}, "neighbours": {"K1": "9 F (1 at 2.55, 4 at 2.85 and 4 at 3.09 Å)", "K2": "12 F (4 at 3.02, 4 at 3.04 and 4 at 3.06 Å) [KF₁₂ cuboctahedron]", "Ag1 and Ag2": "6 F at 2.15 to 2.17 Å [AgF₆ octahedron]", "F1, F2 and F4": "2 Ag at 2.15 to 2.17 Å (177 to 180° apart) and 4 K at 2.85 to 3.06 Å", "F3": "1 Ag at 2.16 Å and 5 K (1 at 2.55 and 4 at 3.09 Å)"}, "shortest_distances_of_other_pairs_Å": {"K–Ag": 3.55, "K–K": 3.99}, "lowest_mixture_of_other_formulas": [{"formula": "KAgF3", "space_group": "Pnma", "share_of_atoms": 0.588, "formation_energy_eV_per_atom": -2.045, "structure_is_from": "the Materials Project"}, {"formula": "K2AgF4", "space_group": "P2_1/c", "share_of_atoms": 0.412, "formation_energy_eV_per_atom": -2.307, "structure_is_from": "the Materials Project"}], "energy_above_that_mixture_meV_per_atom": 13}, "structure": {"cell": {"a": 4.332, "c": 30.178}, "sites": [["K", "4e", 0, 0, 0.2984], ["K", "4e", 0, 0, 0.4305], ["Ag", "2a", 0, 0, 0], ["Ag", "4e", 0, 0, 0.1423], ["F", "4c", 0, 0.5, 0], ["F", "4e", 0, 0, 0.0711], ["F", "4e", 0, 0, 0.214], ["F", "8g", 0, 0.5, 0.1401]], "relaxed_in": "r²SCAN", "before_relaxation": {"source": "a calculated one from the Alexandria database", "space_group": "I4/mmm", "cell": {"a": 4.398, "c": 30.894}, "sites": [["K", "4e", 0, 0, 0.2973], ["K", "4e", 0, 0, 0.4303], ["Ag", "2a", 0, 0, 0], ["Ag", "4e", 0, 0, 0.1421], ["F", "4c", 0, 0.5, 0], ["F", "4e", 0, 0, 0.0707], ["F", "4e", 0, 0, 0.2141], ["F", "8g", 0, 0.5, 0.1402]]}}, "notes_on_the_results": {"notes": ["Through its 6 F, Ag1 shares corners with 6 Ag (Ag–F–Ag 180°). Through its 6 F, Ag2 shares corners with 5 Ag (Ag–F–Ag 177 to 180°). That count leaves out K.", "The relaxed crystal is itself among the listed phases, one from Alexandria.", "The magnetic order is undecided, since the lowest states are too close to rank with confidence.", "Its electrons could fill whole bands, but these overlap the next by at least 1.52 eV."]}, "run_times": {"relaxation_and_ground_state": ["The learned potential PET-MAD, first guess at the structure, which DFT may not use (17 atoms): 17 s on 4 vCPUs (AMD EPYC).", "r²SCAN single point, 9 runs (17 atoms): from 16 s (81 k-points, light settings) to 41 s (100 k-points, spin-polarised, light settings) on 4 vCPUs (Intel Xeon), summing to 4.7 min.", "r²SCAN single point, 13 runs (spin-polarised): from 8 s (34 atoms, 50 k-points, light settings) to 1.9 min (34 atoms, 196 k-points) on 16 vCPUs, summing to 7.7 min.", "r²SCAN relaxation, 8 runs (spin-polarised): from 18 s (17 atoms, 324 k-points, 6 steps) to 3.8 min (34 atoms, 196 k-points, 4 steps) on 16 vCPUs, summing to 8.8 min.", "r²SCAN single point with band energies (17 atoms, 392 k-points, bands at 91 k-points, spin-polarised): 36 s on 16 vCPUs (Intel Xeon).", "Together these used 4.9 vCPU-hours."]}}